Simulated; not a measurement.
{"formula": "EuHgGeSe4", "space_group": "Ama2", "property": "orbital make-up of the electronic states", "method": {"name": "r²SCAN+rVV10, with Löwdin's projections of the states", "program": "our DFT code", "known_error": "In our tests on 61 crystals, our DFT code and VASP agreed within 0.05 eV on a centre and 1 point on a share nine times in ten, but another choice of orbitals often changes a share by 10 to 60% of itself, and typically moves a centre by 0.1 eV, or by 0.3 for an early metal's d and 0.7 for a metal's p."}, "notes": ["Our DFT code projects the states on free atoms' orbitals, made orthogonal by Löwdin's method, and our own script averages over energy, so counts and shares are approximate.", "A shell's centre is the mean energy of the middle 80% of its filled states, over all its element's atoms, and its marks are the means around their 10% and 90% points. Its count includes its share of the bonds, so a formally empty shell has one too.", "Energies are from the valence-band top, and states are counted down to −12 eV, or −17 for Eu 5d, Hg 5d, Ge 4s, Ge 4p and Se 4p. A shell may have gaps between its marks, so its centre is a mean and needn't be a level. Weight in a distant band can pull a mark far out, and the centre too.", "The shares of the highest filled and the lowest empty state are means over any states that are degenerate with them. Those within 0.3 eV can differ, since a flatter band nearby can outweigh that state.", "The rest of the states lies in shells that aren't named, such as most elements' outer s, or in no orbital, as between the atoms. Most metals' empty p shells aren't projected on, so their neighbours' counts and shares take in part of that weight.", "The d shell of Eu is wide enough to take in part of the neighbours' states, so its weight in the filled states can be too high.", "The remaining notes are on the crystal's structure and ground state.", "r²SCAN can make the volume of a compound of divalent Eu 5% too small.", "r²SCAN puts europium's filled 4f states too high, so the real gap may be much wider than r²SCAN's.", "The ground state's band edges weren't searched for again with spin–orbit coupling, so its gap with that may be too wide. The ground state's two gaps alone don't show whether spin–orbit coupling has inverted the bands.", "With spin–orbit coupling a gap in r²SCAN+rVV10 is usually too narrow, unless the bands are inverted, so it needn't be nearer the real one than the gap without.", "r²SCAN+rVV10 can choose the wrong magnetic order, or give one to a crystal that really has none."], "structure": {"cell": {"a": 10.648, "b": 10.546, "c": 6.698}, "sites": [["Eu", "4a", 0, 0, 0], ["Hg", "4b", 0.25, 0.1722, 0.4454], ["Ge", "4b", 0.25, 0.2838, 0.985], ["Se", "4b", 0.25, 0.0869, 0.8052], ["Se", "4b", 0.25, 0.4382, 0.7346], ["Se", "8c", 0.0712, 0.2724, 0.1973]], "relaxed_in": "r²SCAN+rVV10", "starting_structure": "a calculated one from the Open Quantum Materials Database"}, "values": {"filled_shells": {"Eu 5d": {"electrons_per_atom": 1.3, "centre_eV": null, "lower_mark_eV": null, "upper_mark_eV": -2.2}, "Eu 4f": {"electrons_per_atom": 6.9, "centre_eV": -0.07, "lower_mark_eV": -0.1, "upper_mark_eV": 0.0}, "Hg 5d": {"electrons_per_atom": 9.9, "centre_eV": -7.67, "lower_mark_eV": -8.1, "upper_mark_eV": -6.7}, "Ge 4s": {"electrons_per_atom": 1.3, "centre_eV": -10.66, "lower_mark_eV": -15.2, "upper_mark_eV": -6.9}, "Ge 4p": {"electrons_per_atom": 2.2, "centre_eV": null, "lower_mark_eV": null, "upper_mark_eV": -3.6}, "Se 4p": {"electrons_per_atom": 4.6, "centre_eV": -3.52, "lower_mark_eV": -6.6, "upper_mark_eV": -1.9}}, "shares_within_0.3_eV_of_the_valence_band_top_percent": {"Eu 4f": 97, "Se 4p": 1, "the rest": 1}, "shares_within_0.3_eV_of_the_conduction_band_bottom_percent": {"Se 4p": 37, "Ge 4s": 13, "Eu 4f": 9, "Eu 5d": 8, "Ge 4p": 3, "the rest": 29}, "shares_of_the_highest_filled_state_percent": {"Eu 4f": 96, "Se 4p": 2, "Eu 5d": 1}, "shares_of_the_lowest_empty_state_percent": {"Eu 4f": 32, "Se 4p": 28, "Ge 4s": 18, "Eu 5d": 10, "Ge 4p": 1, "the rest": 10}}, "ground_state": {"method": "r²SCAN+rVV10", "program": "our DFT code", "energy_above_hull_meV_per_atom": 0, "magnetic_order": "antiferromagnetic"}, "notes_on_the_results": {"notes": ["Part of Eu 5d lies far down, among the s bands, which pull its lower mark down to −14.2 eV, and can pull its centre too, which comes out at −5.43 eV, so neither is given as a value.", "Part of Ge 4p lies far down, among the s bands, which pull its lower mark down to −14.0 eV, and can pull its centre too, which comes out at −6.90 eV, so neither is given as a value.", "These states are calculated without spin–orbit coupling, which would split Eu 4f, Hg 5d and Se 4p, and could mix or swap the make-up of the band edges."]}, "run_times": {"this_property": ["Our DFT code, r²SCAN+rVV10 single point with density of states (28 atoms, 45 k-points, 270-point k-mesh for the density of states, spin-polarised): 7.3 min on 16 vCPUs (AMD EPYC)."]}}